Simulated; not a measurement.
{"series": "Defects on a site of Ta in bcc Ta", "what_changes": "the guest", "about": "These values are gathered from the members' own records, and the series may have further members that aren't given here. A pair of members is compared in the methods that have both. The methods disagree on it if two put it in opposite orders, each by more than any stated margin, and it's otherwise too close to tell if one is within that margin. Signs are counted likewise. A percentage is null where the mean size is within the margin. Agreement between methods doesn't show that they're right.", "quantities": [{"quantity": "the relaxation volume, in Å³", "methods_and_checks": ["Plane-wave PAW DFT, from supercells' stresses, with each method on its own lattice. On about 4×4×4 k-points the main method (PBEsol, or RPBE in Fe, Co and Ni) missed 63 measured volumes of solutes and vacancies in elemental metals by just over 25% of their mean size on average, with every clear sign right, which narrowly fails a mark that was set beforehand. It was worst in iron and for both vacancies that were checked, whose contractions came out about twice the measured ones. No compound was checked. The series' departures from straight lines depend on the k-mesh, and are unsure."], "members": [{"member": "Ag on a site of Ta", "PBEsol": -1.1, "r²SCAN": -1.2, "RPBE": -0.6}, {"member": "Al on a site of Ta", "PBEsol": -1.8, "r²SCAN": -2.1, "RPBE": -2.1}, {"member": "Au on a site of Ta", "PBEsol": -1.7, "r²SCAN": -2.0, "RPBE": -1.5}, {"member": "Be on a site of Ta", "PBEsol": -6.5, "r²SCAN": -6.8, "RPBE": -7.0}, {"member": "Cd on a site of Ta", "PBEsol": 1.6, "r²SCAN": 1.7, "RPBE": 2.3}, {"member": "Co on a site of Ta", "PBEsol": -7.7, "r²SCAN": -7.1, "RPBE": -8.0}, {"member": "Cr on a site of Ta", "PBEsol": -6.1, "r²SCAN": -4.2, "RPBE": -6.3}, {"member": "Cu on a site of Ta", "PBEsol": -5.3, "r²SCAN": -5.6, "RPBE": -5.1}, {"member": "Fe on a site of Ta", "PBEsol": -7.8, "r²SCAN": -7.1, "RPBE": -8.1}, {"member": "Ga on a site of Ta", "PBEsol": -2.5, "r²SCAN": -2.7, "RPBE": -2.4}, {"member": "Ge on a site of Ta", "PBEsol": -2.7, "r²SCAN": -3.0, "RPBE": -2.8}, {"member": "Hf on a site of Ta", "PBEsol": 3.1, "r²SCAN": 3.4, "RPBE": 3.7}, {"member": "In on a site of Ta", "PBEsol": 2.9, "r²SCAN": 3.0, "RPBE": 3.4}, {"member": "Ir on a site of Ta", "PBEsol": -5.1, "r²SCAN": -5.6, "RPBE": -5.6}, {"member": "Li on a site of Ta", "PBEsol": -3.0, "r²SCAN": -3.1, "RPBE": -2.9}, {"member": "Mg on a site of Ta", "PBEsol": 1.5, "r²SCAN": 1.6, "RPBE": 1.9}, {"member": "Mn on a site of Ta", "PBEsol": -7.3, "r²SCAN": -7.5, "RPBE": -7.5}, {"member": "Mo on a site of Ta", "PBEsol": -2.7, "r²SCAN": -2.7, "RPBE": -3.0}, {"member": "Nb on a site of Ta", "PBEsol": -0.1, "r²SCAN": 0.0, "RPBE": -0.2}, {"member": "Ni on a site of Ta", "PBEsol": -6.9, "r²SCAN": -7.4, "RPBE": -7.0}, {"member": "P on a site of Ta", "PBEsol": -5.6, "r²SCAN": -5.8, "RPBE": -5.9}, {"member": "Pd on a site of Ta", "PBEsol": -3.7, "r²SCAN": -4.0, "RPBE": -3.6}, {"member": "Re on a site of Ta", "PBEsol": -4.0, "r²SCAN": -4.2, "RPBE": -4.5}, {"member": "Rh on a site of Ta", "PBEsol": -5.0, "r²SCAN": -5.4, "RPBE": -5.3}, {"member": "Ru on a site of Ta", "PBEsol": -5.2, "r²SCAN": -5.6, "RPBE": -5.6}, {"member": "S on a site of Ta", "PBEsol": -1.7, "r²SCAN": -1.2, "RPBE": -0.5}, {"member": "Sb on a site of Ta", "PBEsol": 2.8, "r²SCAN": 2.7, "RPBE": 2.9}, {"member": "Sc on a site of Ta", "PBEsol": 3.1, "r²SCAN": 3.6, "RPBE": 3.8}, {"member": "Si on a site of Ta", "PBEsol": -4.5, "r²SCAN": -5.0, "RPBE": -5.0}, {"member": "Sn on a site of Ta", "PBEsol": 3.0, "r²SCAN": 3.0, "RPBE": 3.3}, {"member": "Ti on a site of Ta", "PBEsol": -1.2, "r²SCAN": -1.0, "RPBE": -1.0}, {"member": "W on a site of Ta", "PBEsol": -2.3, "r²SCAN": -2.5, "RPBE": -2.7}, {"member": "Y on a site of Ta", "PBEsol": 7.6, "r²SCAN": 8.5, "RPBE": 8.9}, {"member": "Zn on a site of Ta", "PBEsol": -3.2, "r²SCAN": -3.4, "RPBE": -2.9}, {"member": "Zr on a site of Ta", "PBEsol": 3.5, "r²SCAN": 4.0, "RPBE": 4.0}, {"member": "a vacancy of Ta", "PBEsol": -7.8, "r²SCAN": -8.2, "RPBE": -8.2}, {"member": "vanadium on a site of Ta", "PBEsol": -4.2, "r²SCAN": -3.3, "RPBE": -4.3}], "agreement": {"margin": 0.7, "all methods": {"on_each_member's_sign": {"agree": 34, "disagree": 0, "too_close_to_tell": 3}, "on_each_pair's_order": {"agree": 563, "disagree": 5, "too_close_to_tell": 98}}, "r²SCAN against PBEsol": {"on_each_member's_sign": {"agree": 36, "disagree": 0, "too_close_to_tell": 1}, "on_each_pair's_order": {"agree": 571, "disagree": 5, "too_close_to_tell": 90}, "mean_difference": 0.0378, "mean_absolute_difference_as_percent_of_the_mean_size": 9.2, "mean_absolute_difference_in_changes_between_members_as_percent_of_their_mean_size": 11.7}, "RPBE against PBEsol": {"on_each_member's_sign": {"agree": 34, "disagree": 0, "too_close_to_tell": 3}, "on_each_pair's_order": {"agree": 580, "disagree": 0, "too_close_to_tell": 86}, "mean_difference": 0.0595, "mean_absolute_difference_as_percent_of_the_mean_size": 9.5, "mean_absolute_difference_in_changes_between_members_as_percent_of_their_mean_size": 11.8}}}]}